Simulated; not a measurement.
{"reaction": "Sn(OtBu)4 + NH3 → Sn(NH2)(OtBu)3 + tBuOH", "what": "Exchange of OtBu in tetrakis(tert-butoxo)tin with NH3, in the gas", "ligands": {"OtBu": "tert-butoxo", "NH2": "amido"}, "about": "Each species is calculated as one uncharged molecule in vacuum, in its lowest form found, whatever its form in a real solid, liquid or vapour. Molecules are chosen to fill series, and some have never been made.", "series": ["Exchange of OtBu in M(OtBu)4 with NH3, in the gas", "Exchange of X in SnX4 with NH3, in the gas", "Exchange of OtBu in Sn(OtBu)4 with a co-reactant, in the gas"], "method": {"program": "The DFT code, in Gaussian basis sets, with all electrons and scalar relativity (X2C).", "structures": "Shapes, conformers and spins were searched with the learned potential OrbMol-v2. The lowest few of each spin were then relaxed in PBE0-D3(BJ), which also gave the harmonic vibrations. That used x2c-TZVPPall on C and H, and the energies' basis on other atoms.", "energies": "Single points on those structures, each with a search for lower electronic states, in x2c-TZVPPall (quadruple zeta from K on) with added diffuse functions, and with no counterpoise correction. Open shells are unrestricted, and so is a singlet where that lowers it. Each species has the spin that is lowest in ωB97M-V, which is the main method. ωB97M(2) is a double hybrid.", "thermal_terms": "An ideal gas at 1 bar, of rigid rotors with PBE0-D3(BJ)'s unscaled harmonic vibrations. The entropy of modes under about 100 cm⁻¹ is damped by Grimme's formula. Only one conformer counts, so entropies and free energies of floppy molecules are rough. All the methods share these terms, and the spin–orbit shift.", "charges_and_bond_orders": "Intrinsic charges and spin populations come from the DFT code's own form of intrinsic atomic orbitals, and bond orders are Wiberg–Mayer indices in similar orbitals.", "spin_orbit_coupling": "Its shift is that of self-consistent two-component PBE0, in a triple-zeta basis with spin–orbit core potentials on heavy atoms. A light degenerate radical has its first-order lowering instead, and a free F, Cl or Br atom has its hydride's shift plus that lowering (an atom's from the DFT code's built-in PBE atom)."}, "check_against_measurements": "This reaction counts as unchecked, as the check had too few cases like it. On 30 measured exchange enthalpies (nearly all the mean, per ligand, of replacing all of a centre's halides, methyls or hydrides with HF or water), ωB97M-V is off by a mean of 5 kJ/mol (11%), and passes the marks that were set beforehand.", "check_of_the_search": "Of 139 random reactions that were searched again, with 2.5 times the effort and other random starts, 0 of 263 species and 2 of 32 saddles came out over 4 kJ/mol lower. The largest fall in a barrier was 41 kJ/mol (13%). The reaction enthalpies moved by a mean of 0.1 kJ/mol (0.04%). That leaves out 1 whose repeat hadn't ended.", "products_less_reactants": {"enthalpy_at_298_K_kJ_per_mol": {"ωB97M-V": 34.8, "PBE0-D3(BJ)": 30.3, "r²SCAN-D4": 36.3, "ωB97M(2)": 36.3}, "agreement": "The 4 values agree on its sign. They span 6 kJ/mol, or 17% of ωB97M-V's.", "its_parts_kJ_per_mol": {"ωB97M-V electronic energy": 35.6, "spin–orbit shift": 0.0, "PBE0-D3(BJ) zero-point energy": 2.5, "heating to 298 K": -3.2}, "PBE0-D3(BJ)_entropy_at_298_K_J_per_mol_K": 56, "ωB97M-V_Gibbs_energy_at_1_bar_kJ_per_mol": {"298 K": 18, "500 K": 4, "700 K": -10}, "D3(BJ)_dispersion's_part_of_PBE0's_value_kJ_per_mol": 14.5}, "barrier": {"path": "One step, in the reactant's spin, in which one molecule of the co-reactant binds to the centre, and passes a hydrogen to the leaving ligand's donor atom. No other mechanism was searched, and one may be faster. Any complex of the two reactants isn't calculated here. Where a Lewis acid meets a base such as NH3 or H2O, the barrier from their complex can be higher by 100 kJ/mol or more.", "search": "It's the lowest found in 48 tries with the learned potential OrbMol-v2, refined in PBE0-D3(BJ). Only the potential's own saddle, which lies close by, was followed downhill to both sides.", "check_against_measurements": "This kind of step is unchecked, as the check had no such case. A check on 9 measured activation energies (of β-hydride elimination from alkyls of B, Al and Ga, and of the decay of SiH4, Si2H6 and GeH4) missed its marks, as only 5 gave a saddle in PBE0. With ωB97M-V added for such saddles, 9 of the same cases give one, and ωB97M-V is off by a mean of 10 kJ/mol (6.3%), and most on Si2H6, whose saddle lies under its products. Its changes between like molecules are 83% off, and too few are clear for a verdict.", "notes": ["In enthalpy the saddle lies below the separate products, so parting those takes more than this barrier."], "from_the_separate_reactants_to_the_saddle_without_tunnelling": {"enthalpy_at_298_K_kJ_per_mol": {"ωB97M-V": 32.6, "PBE0-D3(BJ)": 23.3, "r²SCAN-D4": 20.8, "ωB97M(2)": 36.6}, "agreement": "The 4 values agree on its sign. They span 16 kJ/mol, or 48% of ωB97M-V's.", "its_parts_kJ_per_mol": {"ωB97M-V electronic energy": 38.2, "spin–orbit shift": 0.1, "PBE0-D3(BJ) zero-point energy": 0.2, "heating to 298 K": -5.9}, "PBE0-D3(BJ)_entropy_at_298_K_J_per_mol_K": -160, "ωB97M-V_Gibbs_energy_at_1_bar_kJ_per_mol": {"298 K": 80, "500 K": 112, "700 K": 143}, "D3(BJ)_dispersion's_part_of_PBE0's_value_kJ_per_mol": -17.0}, "saddle_in_PBE0-D3(BJ)": {"imaginary_wavenumber_cm⁻¹": 1092, "breaking": [{"bond": "N–H", "length_Å": 1.264, "order": 0.46}, {"bond": "Sn–O", "length_Å": 2.208, "order": 0.36}], "forming": [{"bond": "O–H", "length_Å": 1.225, "order": 0.39}, {"bond": "Sn–N", "length_Å": 2.152, "order": 0.55}], "moving_hydrogen's_intrinsic_charge_e": 0.34, "centre's_intrinsic_charge_e": 1.74, "atoms_Å": "Sn 0.000 0.000 0.000; C 3.212 -1.464 -1.097; C 2.317 -0.568 -1.946; C 3.168 0.302 -2.862; C 1.373 -1.426 -2.782; O 1.608 0.334 -1.113; H 3.798 -2.139 -1.725; H 2.605 -2.061 -0.416; H 3.904 -0.856 -0.512; H 2.530 0.950 -3.466; H 3.830 0.933 -2.267; H 3.778 -0.309 -3.531; H 1.938 -2.083 -3.446; H 0.732 -0.793 -3.400; H 0.755 -2.056 -2.137; C 1.798 3.090 0.511; C 1.484 2.125 1.646; C 1.147 2.899 2.914; C 2.656 1.191 1.905; O 0.301 1.387 1.348; H 2.660 3.712 0.760; H 0.943 3.747 0.335; H 2.018 2.538 -0.403; H 1.991 3.516 3.226; H 0.902 2.209 3.723; H 0.287 3.548 2.743; H 3.545 1.756 2.193; H 2.414 0.500 2.714; H 2.891 0.620 1.006; C 0.207 -1.943 2.746; C -0.139 -2.695 1.470; C -1.617 -3.056 1.436; C 0.710 -3.954 1.363; O 0.194 -1.917 0.325; H -0.364 -1.016 2.822; H 1.271 -1.697 2.761; H -0.016 -2.547 3.628; H -1.881 -3.694 2.282; H -2.230 -2.156 1.466; H -1.845 -3.596 0.515; H 0.499 -4.469 0.424; H 0.498 -4.637 2.189; H 1.771 -3.700 1.386; C -4.371 0.488 1.233; C -2.939 0.967 1.427; C -2.528 0.825 2.883; C -2.796 2.414 0.972; O -2.114 0.124 0.627; H -4.466 -0.555 1.537; H -4.664 0.568 0.184; H -5.065 1.088 1.826; H -1.492 1.135 3.009; H -3.162 1.446 3.519; H -2.633 -0.212 3.207; H -3.096 2.517 -0.075; H -1.760 2.735 1.079; H -3.432 3.073 1.567; N -1.417 0.169 -1.611; H -2.166 0.207 -0.593; H -1.448 -0.639 -2.218; H -1.308 0.999 -2.179"}}, "rates": {"method": "Transition-state theory for this one path, with no tunnelling or recrossing, for a free precursor molecule in 100 Pa of the co-reactant. It's capped where the step or its reverse would outrun the collisions of hard spheres 5 Å across. Where the two bind by over about 90 kJ/mol, most of the precursor can be held as their complex, and reacts more slowly than this. It's the forward rate alone, in the high-pressure limit, so a small molecule at a reactor's pressure can be far slower, and a surface far faster. The rates aren't checked against measurements, and an error of 10 kJ/mol changes one 8-fold at 300 °C. The methods share their entropies, whose error can be tenfold too, and isn't in the spread.", "200 °C": {"log10_of_the_rate_per_s": {"ωB97M-V": -1.9, "PBE0-D3(BJ)": -0.9, "r²SCAN-D4": -0.6, "ωB97M(2)": -2.4}, "spread_across_methods_in_powers_of_ten": 1.7, "in_ωB97M-V": {"set_by": "the saddle", "ΔH_kJ_per_mol": 33, "log10_of_the_prefactor_of_exp(−ΔH/RT)_per_s": 1.7}}, "300 °C": {"log10_of_the_rate_per_s": {"ωB97M-V": -1.2, "PBE0-D3(BJ)": -0.3, "r²SCAN-D4": -0.1, "ωB97M(2)": -1.5}, "spread_across_methods_in_powers_of_ten": 1.4, "in_ωB97M-V": {"set_by": "the saddle", "ΔH_kJ_per_mol": 34, "log10_of_the_prefactor_of_exp(−ΔH/RT)_per_s": 1.9}}, "400 °C": {"log10_of_the_rate_per_s": {"ωB97M-V": -0.6, "PBE0-D3(BJ)": 0.1, "r²SCAN-D4": 0.3, "ωB97M(2)": -0.9}, "spread_across_methods_in_powers_of_ten": 1.2, "in_ωB97M-V": {"set_by": "the saddle", "ΔH_kJ_per_mol": 35, "log10_of_the_prefactor_of_exp(−ΔH/RT)_per_s": 2.1}}}, "species": [{"species": "Sn(OtBu)4", "name": "tetrakis(tert-butoxo)tin", "formula": "C16H36O4Sn", "spin": "singlet", "starts_relaxed": {"by the learned potential": 48, "by DFT, until clearly higher": 2}, "in_PBE0-D3(BJ)": {"bonds_to_the_centre": [{"ligand": "OtBu", "count": 4, "distances_Å": {"Sn–O": 1.95}, "bond_order": 0.73, "relaxed_force_constant_N_per_m": 321, "ligand's_intrinsic_charge_e": -0.44}], "angles_degrees": {"O–Sn–O": [107, 114]}, "centre's_charge_e": {"intrinsic": 1.77, "Bader": 2.46}, "dipole_moment_D": 0.01, "highest_filled_level_eV": -7.6, "orbital_gap_eV": 6.74, "zero_point_energy_kJ_per_mol": 1319.0, "entropy_at_298_K_J_per_mol_K": 757, "strongest_harmonic_infrared_bands_[cm⁻¹,km/mol]": [[621, 131], [976, 651], [1213, 548], [1391, 154], [3135, 330]], "atoms_Å": "Sn 0.000 0.000 0.000; C 2.344 -1.147 -2.490; C 1.050 -0.398 -2.776; C 1.195 0.469 -4.017; C -0.106 -1.374 -2.945; O 0.788 0.514 -1.708; H 2.598 -1.818 -3.314; H 2.247 -1.741 -1.579; H 3.164 -0.438 -2.359; H 0.268 1.012 -4.207; H 1.996 1.195 -3.873; H 1.429 -0.140 -4.892; H 0.056 -2.024 -3.807; H -1.044 -0.835 -3.089; H -0.204 -2.018 -2.066; C 1.627 3.208 0.242; C 1.594 2.153 1.338; C 1.600 2.804 2.712; C 2.772 1.200 1.199; O 0.358 1.439 1.266; H 2.539 3.805 0.302; H 0.771 3.877 0.343; H 1.587 2.736 -0.742; H 2.501 3.405 2.853; H 1.563 2.042 3.491; H 0.729 3.451 2.823; H 3.718 1.730 1.328; H 2.715 0.407 1.947; H 2.789 0.743 0.205; C -0.266 -1.790 2.700; C 0.232 -2.581 1.500; C -0.904 -3.379 0.875; C 1.372 -3.501 1.909; O 0.788 -1.707 0.516; H -1.101 -1.141 2.420; H 0.534 -1.172 3.111; H -0.624 -2.459 3.486; H -1.319 -4.093 1.590; H -1.704 -2.710 0.551; H -0.539 -3.933 0.009; H 1.755 -4.033 1.037; H 1.034 -4.234 2.644; H 2.188 -2.921 2.344; C -4.166 0.227 -0.608; C -2.878 0.826 -0.066; C -3.070 1.313 1.363; C -2.406 1.964 -0.960; O -1.932 -0.246 -0.074; H -4.476 -0.616 0.012; H -4.017 -0.132 -1.627; H -4.967 0.969 -0.612; H -2.133 1.709 1.760; H -3.825 2.101 1.409; H -3.396 0.488 1.998; H -2.210 1.601 -1.970; H -1.491 2.415 -0.566; H -3.159 2.752 -1.016"}}, {"species": "NH3", "name": "ammonia", "formula": "H3N", "smiles": "N", "spin": "singlet"}, {"species": "Sn(NH2)(OtBu)3", "name": "amidotris(tert-butoxo)tin", "formula": "C12H29NO3Sn", "spin": "singlet", "starts_relaxed": {"by the learned potential": 48, "by DFT, until clearly higher": 2}, "in_PBE0-D3(BJ)": {"bonds_to_the_centre": [{"ligand": "NH2", "count": 1, "distances_Å": {"Sn–N": 2.015}, "bond_order": 0.84, "relaxed_force_constant_N_per_m": 269, "ligand's_intrinsic_charge_e": -0.35}, {"ligand": "OtBu", "count": 1, "distances_Å": {"Sn–O": 1.946}, "bond_order": 0.75, "relaxed_force_constant_N_per_m": 328, "ligand's_intrinsic_charge_e": -0.45}, {"ligand": "OtBu", "count": 2, "distances_Å": {"Sn–O": 1.957}, "bond_order": 0.71, "relaxed_force_constant_N_per_m": 311, "ligand's_intrinsic_charge_e": -0.46}], "angles_degrees": {"N–Sn–O": [103, 112, 117], "O–Sn–O": [105, 108, 113]}, "centre's_charge_e": {"intrinsic": 1.72, "Bader": 2.38}, "dipole_moment_D": 0.96, "highest_filled_level_eV": -7.43, "orbital_gap_eV": 6.59, "zero_point_energy_kJ_per_mol": 1055.9, "entropy_at_298_K_J_per_mol_K": 682, "strongest_harmonic_infrared_bands_[cm⁻¹,km/mol]": [[563, 94], [981, 416], [1215, 376], [1389, 121], [3134, 266]], "atoms_Å": "Sn 0.000 0.000 0.000; N -0.856 0.427 1.773; H -0.246 0.164 2.537; H -1.738 -0.052 1.907; C 4.174 0.595 -0.075; C 2.954 -0.224 -0.469; C 3.188 -1.703 -0.198; C 2.622 0.001 -1.938; O 1.896 0.243 0.367; H 5.051 0.285 -0.647; H 4.385 0.464 0.987; H 3.992 1.655 -0.261; H 4.027 -2.080 -0.788; H 2.298 -2.281 -0.454; H 3.412 -1.857 0.859; H 3.458 -0.296 -2.574; H 1.755 -0.595 -2.238; H 2.401 1.052 -2.127; C -2.653 -1.682 -0.962; C -1.341 -2.245 -1.493; C -1.113 -1.798 -2.930; C -1.344 -3.763 -1.400; O -0.249 -1.817 -0.682; H -2.664 -0.590 -1.038; H -2.795 -1.974 0.082; H -3.503 -2.055 -1.536; H -1.912 -2.157 -3.582; H -1.080 -0.708 -2.990; H -0.166 -2.197 -3.297; H -0.387 -4.158 -1.742; H -2.138 -4.190 -2.016; H -1.495 -4.078 -0.366; C -2.237 2.803 -0.612; C -0.887 2.575 -1.277; C 0.222 3.223 -0.459; C -0.888 3.127 -2.694; O -0.664 1.172 -1.418; H -2.233 2.400 0.404; H -3.024 2.310 -1.185; H -2.470 3.869 -0.553; H 1.197 3.016 -0.902; H 0.086 4.305 -0.413; H 0.220 2.850 0.569; H -1.661 2.635 -3.286; H 0.077 2.943 -3.169; H -1.079 4.202 -2.695"}}, {"species": "tBuOH", "name": "tert-butanol", "formula": "C4H10O", "smiles": "CC(C)(C)O", "spin": "singlet"}], "run_times": ["search over shapes, conformers and spins, with the learned potential OrbMol-v2, 4 runs (4 to 57 atoms): 11 to 1,141 s each on 4 vCPUs (AMD EPYC).", "PBE0-D3(BJ) relaxations and vibrations, in the DFT code (57 atoms): 820 s on 32 vCPUs (AMD EPYC).", "single points in four functionals, with PBE0's charges and bond orders, in the DFT code, 2 runs (57 to 61 atoms): 354 to 555 s each on 32 vCPUs (AMD EPYC).", "PBE0-D3(BJ) relaxations and vibrations, in the DFT code, 2 runs (4 to 15 atoms): 7 to 30 s each on 4 vCPUs (AMD EPYC).", "single points in four functionals, with PBE0's charges and bond orders, in the DFT code, 2 runs (4 to 15 atoms): 15 to 38 s each on 4 vCPUs (AMD EPYC).", "PBE0-D3(BJ) relaxations and vibrations, in the DFT code (46 atoms): 896 s on 16 vCPUs (AMD EPYC).", "single points in four functionals, with PBE0's charges and bond orders, in the DFT code (46 atoms): 410 s on 16 vCPUs (AMD EPYC).", "PBE0 single points without and with spin–orbit coupling, in the DFT code, 2 runs (46 to 57 atoms): 48 to 55 s each on 16 vCPUs (AMD EPYC).", "PBE0 single points without and with spin–orbit coupling, in the DFT code, 2 runs (4 to 15 atoms): 3 to 5 s each on 4 vCPUs (AMD EPYC).", "search for the saddle point, with the learned potential OrbMol-v2 (61 atoms): 6,156 s on 4 vCPUs (AMD EPYC).", "PBE0-D3(BJ) saddle search and vibrations, in the DFT code (61 atoms): 901 s on 32 vCPUs (AMD EPYC).", "PBE0 single points without and with spin–orbit coupling, in the DFT code (61 atoms): 44 s on 32 vCPUs (AMD EPYC)."]}